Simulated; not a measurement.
{"defect": "a vacancy of O", "place": "10.5 Å from the electrode's outer plane at interface 1, in the amorphous Ta₂O₅", "stack": "amorphous Ta₂O₅ between TiN(001) electrodes with 5.2 more O per nm²", "series": ["A vacancy of O, in a stack of amorphous Ta₂O₅ between TiN(001) electrodes with 5.2 more O per nm², by its depth", "A vacancy of O in the middle of the oxide, for amorphous Ta₂O₅ between electrodes, by the electrode"], "model": "The clean cell has 282 atoms and an area of 116 Å², with sides of 10.8 and 10.8 Å. It repeats the electrode and the oxide with no vacuum, so it's a shorted capacitor with two interfaces, whose outer planes of metal are 21.3 Å apart. The electrode is 5 atomic planes of rock-salt TiN(001). It has r²SCAN's lattice. The oxide has 6 O atoms beyond its formula for each interface. So thin a glass lies partly in layers along the electrodes. The learned potential PET-MAD melted the oxide and cooled it over 19 ps to its bulk's density, with springs that kept the electrode whole and the layers from mixing. r²SCAN took the lowest of 3 such stacks, tried 28 local disturbances on it (none of the last round lowered it by over 0.06 eV), and relaxed its atoms and period. It is one model, and a real interface has many structures. A barrier comes from a straight line through the oxide's inner potentials, extended towards the metal, though in a glass they can bend. ", "method": "Plane-wave PAW DFT, with waves that fade out about a cutoff of 510 eV and end at 561, a shifted 2×2×1 k-mesh and 0.2 eV of Gaussian smearing, extrapolated to none. The meta-GGA r²SCAN and the screened hybrid HSE06 each relaxed all the atoms, and the meta-GGA LAK is a single point on r²SCAN's structures. Each functional's last run had a search for lower electronic states, and a free spin unless a note says otherwise. A hybrid gives the oxide the widest gap of these, and is the least suited to the metal. The learned potential PET-MAD relaxed 10 starts at this site. r²SCAN relaxed 2 of the resulting forms and the unrelaxed site, and then the lowest with its ions moved as for a higher and a lower charge. HSE06 began from r²SCAN's lowest, from any near rival of another charge, from the unrelaxed site, and with those moves if a level lay near the Fermi level. Before r²SCAN's lowest form was chosen, another learned potential relaxed 64 distortions of the best so far, which gave no new form to try. The lattice is the clean stack's. Every formation energy includes r²SCAN's step to a 4×4×1 mesh, which is +0.12 eV. The oxide's band edges are its bulk's in the same functional, lined up by the potential at its inner atoms. A glass's lie in the tails of its bands. The cell is neutral, so any charge on the defect comes from the electrodes, whose Fermi level sets it. Every value is for this cell's 8.6 × 10¹³ defects per cm², with no correction to a lone defect. Inside the oxide that density favours smaller charges, lowers a positive defect's levels and raises a negative one's. No value has vibrations or temperature.", "known_errors": "Against 10 measured barriers for electrons, in stacks with stoichiometric interfaces, HSE06 was 1.34 eV off on average (42% of their size), mostly too low. That failed our check, as it did no better between like cases than predicting no change. Against 8 measured barriers for electrons, in stacks with oxidised interfaces, HSE06 was 0.80 eV off on average (25% of their size), mostly too low. That failed our check, as it did no better between like cases than predicting no change. A defect's shift of the barrier had the measured sign in 9 of 9 cases in HSE06, as a median over sites, though 7 of those medians were under 0.1 eV. No formation energy or size of a shift was checked. Where this model's barriers differ from a real gate's, a defect inside the oxide can take another charge there, and its energy differs by about its charge times that. In r²SCAN, doubling the cell's area (at one k-point) lowered the formation energies of charged defects inside the oxide by 0.07 to 0.21 eV in HfO₂ (four cases, averaging 3.5% of their mean size) and by 0.4 to 0.5 eV in SiO₂ (three, 23%). It moved two in amorphous Al₂O₃ by −0.1 and +0.7 eV, the second of which had rebuilt the small cell's glass, and two at an interface by up to 0.06 eV. A harder search, from other random starts, agreed within 0.02 eV in 22 of 23 sampled cases, and lowered one O vacancy in a glass by 1.4 eV (23%). Both used only PET-MAD. Further starts from another learned potential lowered 5 of 50 cases by over 0.1 eV, by a median of 0.4 eV (19%) and up to 4.8, and the method says whether this case had those. No search annealed, so a lower form can still be missed, above all in a glass.", "notes": ["By a continuum model that is good to about a factor of two, with a charge of +2 its periodic copies raise the formation energy by roughly 0.2 eV, against a lone defect's between the same electrodes."], "conventions": "A formation energy exchanges atoms with O₂ molecules. Edges and peaks count from the Fermi level, and the near atoms' places from the defect, with z rising through the oxide from interface 1 to 2. The barrier runs from the Fermi level to the oxide's conduction edge, and HSE06's is for its own relaxed stack. The bands' shift fades towards a far electrode because the two are shorted. A peak is one in the density of Kohn–Sham states on the oxide's atoms near the defect, between −5 and +2.8 eV, and isn't a charge transition level. An orbital of both spins that lay wholly on those atoms would count as two states. The defect's charge state counts from the clean site, and is inferred from the count of electrons, the spin and the electrode's gain of Bader electrons, where those agree. Other charge states are given if they were found within 0.7 eV in r²SCAN, or 0.35 in HSE06. The electrode's gain is a tenth to four fifths of the charge, since the oxide's polarisation offsets part of it, and its outer layer can take part. The energy of moving this site's O atom elsewhere is the vacancy's formation energy plus that of the O in its new place, in a separate cell with r²SCAN's structure, so the two don't interact. A negative scavenging energy means that the electrode's interior would take it. An O that is added at the interface often takes another's site and pushes that one along it or into the oxide, so its energy depends on this model's structure.", "the_site_in_the_clean_stack_in_r²SCAN": [{"atom": "O207", "bonds_angstrom": ["Ta 1.85", "Ta 1.92"], "bader_charge": -1.16}], "formation_energy_eV": {"HSE06": 4.09, "LAK": 4.29, "r²SCAN": 4.19}, "inferred_charge_state": {"HSE06": "+2", "LAK": "+2", "r²SCAN": "+2"}, "scavenging_energies_eV": {"on an inner site of the electrode's N, which is pushed towards the interface or into it": {"HSE06": 4.32, "LAK": 4.64, "r²SCAN": 4.36}, "in a vacancy of N that the electrode already has": {"HSE06": -0.18, "LAK": -0.31, "r²SCAN": -0.53}}, "moving_its_O_to_the_nearer_interface_eV": {"HSE06": 3.01, "LAK": 2.72, "r²SCAN": 2.7}, "electron_barrier_of_the_clean_interface_eV": {"HSE06": 1.32, "LAK": 1.17, "r²SCAN": 1.09}, "agreement_of_the_functionals": {"formation_energy": "the same sign in all, with a spread of 0.20 eV, or 5% of its mean size"}, "relaxed_structure": {"HSE06": {"bonds_angstrom": {"Ta225": {"O270": 1.84, "O179": 1.91, "O239": 1.93, "O201": 1.93, "O229": 1.96}, "Ta151": {"O161": 1.81, "O154": 1.83, "O152": 1.83, "O144": 1.95}}, "distances_across_the_vacancy_angstrom": {"Ta225–Ta151": {"now": 3.67, "clean": 3.41}}, "new_bonds_between_host_atoms_angstrom": {"O197–Ta231": 2.24}, "broken_bonds_angstrom": {"O201–Ta215": 2.94}, "largest_move_of_a_host_atom_angstrom": {"within 5 Å": 0.9, "beyond": 0.32}, "near_atoms_angstrom": {"O154": [-1.26, -0.22, 1.21], "O201": [0.87, 0.85, -1.62], "Ta225": [-0.4, -0.58, -1.92], "Ta151": [-1.0, 1.57, 0.99], "O239": [0.83, -1.96, -1.38], "O144": [-0.55, 2.6, -0.61], "O179": [-1.98, 0.5, -1.83], "O265": [0.92, -1.61, 2.08], "O229": [-1.63, -1.94, -1.23], "O161": [0.17, 1.99, 2.3], "O266": [2.89, 0.39, 0.91], "Ta139": [-0.9, -1.64, 2.8], "Ta172": [2.77, -1.26, 1.96], "Ta153": [0.79, 2.8, -2.2], "O173": [2.71, -2.45, 0.31], "Ta231": [2.62, -2.39, -1.5], "O270": [-0.38, -0.78, -3.75], "O152": [-2.33, 2.68, 1.58]}}, "r²SCAN": {"bonds_angstrom": {"Ta225": {"O270": 1.85, "O239": 1.92, "O179": 1.94, "O201": 1.95, "O229": 1.96}, "Ta151": {"O161": 1.81, "O152": 1.84, "O154": 1.85, "O144": 1.96}}, "distances_across_the_vacancy_angstrom": {"Ta225–Ta151": {"now": 3.51, "clean": 3.37}}, "new_bonds_between_host_atoms_angstrom": {"Ta162–O233": 2.39}, "broken_bonds_angstrom": {"O152–Ta160": 2.84, "O201–Ta215": 2.91}, "largest_move_of_a_host_atom_angstrom": {"within 5 Å": 0.96, "beyond": 0.25}}}, "other_minima_without_the_electronic_search": {"HSE06": [{"eV_higher": 0.56, "spin_in_the_oxide_muB": 1.0}]}, "electrons": {"HSE06": {"oxide_edges_nearest_the_defect_in_the_clean_stack_eV": {"valence": -3.21, "conduction": 1.57}, "those_edges_as_the_layer_of_defects_shifts_them_eV": {"valence": -3.62, "conduction": 1.16}, "peaks_that_it_adds_in_that_gap": [{"eV": 1.14, "state": "empty", "states_on_the_near_atoms": 0.5, "mostly_on": ["Ta153", "Ta151"]}], "bader_electrons_gained_by_the_electrode": 0.61, "bader_charges": {"Ta225": 3.04, "Ta151": 2.91}, "their_changes_from_the_clean_stack": {"Ta225": -0.08, "Ta151": -0.09}, "spin_on_the_near_atoms_muB": 0.0, "shift_of_the_oxide's_bands_eV_by_distance_from_that_interface": {"4 Å": -0.31, "7 Å": -0.4, "10 Å": -0.42, "14 Å": -0.3, "17 Å": -0.2}}, "LAK": {"oxide_edges_nearest_the_defect_in_the_clean_stack_eV": {"valence": -2.46, "conduction": 1.46}, "those_edges_as_the_layer_of_defects_shifts_them_eV": {"valence": -2.92, "conduction": 0.99}, "peaks_that_it_adds_in_that_gap": "none found", "bader_electrons_gained_by_the_electrode": 0.6, "bader_charges": {"Ta225": 3.06, "Ta151": 2.92}, "their_changes_from_the_clean_stack": {"Ta225": -0.07, "Ta151": -0.1}, "spin_on_the_near_atoms_muB": 0.0, "shift_of_the_oxide's_bands_eV_by_distance_from_that_interface": {"4 Å": -0.29, "7 Å": -0.49, "10 Å": -0.47, "14 Å": -0.4, "17 Å": -0.25}}, "r²SCAN": {"oxide_edges_nearest_the_defect_in_the_clean_stack_eV": {"valence": -2.35, "conduction": 1.37}, "those_edges_as_the_layer_of_defects_shifts_them_eV": {"valence": -2.8, "conduction": 0.93}, "peaks_that_it_adds_in_that_gap": "none found", "bader_electrons_gained_by_the_electrode": 0.59, "bader_charges": {"Ta225": 2.98, "Ta151": 2.85}, "their_changes_from_the_clean_stack": {"Ta225": -0.06, "Ta151": -0.09}, "spin_on_the_near_atoms_muB": 0.0, "shift_of_the_oxide's_bands_eV_by_distance_from_that_interface": {"4 Å": -0.28, "7 Å": -0.46, "10 Å": -0.45, "14 Å": -0.38, "17 Å": -0.24}}}, "run_times": ["search of the defect's forms with the learned potential PET-MAD, 5 runs (281 to 283 atoms): 94 to 570 s each on 16 vCPUs (AMD EPYC, Intel Xeon).", "relaxation with r²SCAN, 20 runs (281 to 283 atoms): 140 to 1,892 s each on 16 vCPUs (AMD EPYC, Intel Xeon).", "single point with r²SCAN, 12 runs (281 to 283 atoms): 318 to 1,446 s each on 32 vCPUs (AMD EPYC, Intel Xeon).", "relaxation with r²SCAN, 5 runs (281 atoms): 524 to 2,012 s each on 32 vCPUs (AMD EPYC, Intel Xeon).", "relaxations with a learned potential, and not DFT, 5 runs (281 to 283 atoms): 8 to 17 s each on one shared H100.", "single point with HSE06, 6 runs (281 to 283 atoms): 190 to 272 s each on one H200.", "relaxation with HSE06, 4 runs (281 to 282 atoms): 54 to 187 s each on one H200.", "single point with LAK, 6 runs (281 to 283 atoms): 669 to 1,601 s each on 32 vCPUs (AMD EPYC, Intel Xeon).", "survey of an interstitial's places with the learned potential PET-MAD, 2 runs (283 atoms): 75 to 298 s each on 16 vCPUs (AMD EPYC, Intel Xeon).", "single point with HSE06 (283 atoms): 294 s on one H100.", "single point with PBEsol, 5 runs (281 to 283 atoms): 450 to 1,125 s each on 32 vCPUs (AMD EPYC, Intel Xeon)."]}